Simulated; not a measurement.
{"formula": "ScSe5", "space_group": "Cmcm", "property": "surface energy and work function", "of": {"face": "(0 1 0)", "termination": "2 Se, with ScSe at 1.82 Å beneath it as cut"}, "method": {"name": "r²SCAN+rVV10 on a slab", "program": "dft", "known_error": "In our r²SCAN tests, work functions were 0.2 eV too low on average and up to 0.7 (37 faces of 16 crystals), and five elements' mean surface energies within 21% of measurement; compounds' are untested."}, "notes": ["The surface stress is rough: in our test on one face of a metal, it went from 0.8 to 1.9 N/m with the mesh and the thickness.", "Layers, chains or molecules can stay where the learned potential left them, with forces under the limit, so the outer atoms' moves are unsure.", "The cut breaks no bond between nearest neighbours.", "The slab is bare and stoichiometric. A learned potential (PET-OMat) chose its cut and starting positions, from which r²SCAN+rVV10 relaxed it. A reconstruction may have been missed, and no other thickness was tried."], "caution": "Some of these results are doubtful; see the notes after them.", "values": {"surface_energy_J_per_m2": 0.15, "cleavage_energy_meV_per_A2": 18.5, "work_function_eV": 5.75, "tensile_surface_stress_averaged_over_directions_N_per_m": 0.0, "outer_atoms_move_out_from_slab_middle_A": {"Se": 0.03}}, "structure": {"cell": {"a": 3.52, "b": 14.296, "c": 12.259}, "sites": [["Sc", "4c", 0, 0.1765, 0.25], ["Se", "4c", 0, 0.82, 0.25], ["Se", "8f", 0, 0.2835, 0.0632], ["Se", "8f", 0, 0.449, 0.6554]], "relaxed_in": "r²SCAN+rVV10", "starting_structure": "a calculated one from the Alexandria database", "slab": {"atoms": 24, "thickness_A": 14.3, "surface_cell": {"a": 3.52, "b": 12.26, "gamma": 90.0}}}, "ground_state": {"method": "r²SCAN+rVV10", "program": "dft", "energy_above_hull_meV_per_atom": 128, "magnetic_order": "none"}, "notes_on_the_results": {"notes": ["The final run, on a finer mesh than the relaxation's, leaves forces of up to 0.19 eV/Å, so the moves are rough."]}, "run_times": {"this_property": ["The learned potential PET-OMat, first guess at the structure, which DFT may not use (12 atoms): 11 s on 4 vCPUs (AMD EPYC).", "The learned potential PET-OMat, screening and relaxations of candidate slabs, 3 runs (at most 112 atoms): from 34 s (1 face) to 9.3 min (14 faces) on 16 vCPUs, summing to 12 min.", "r²SCAN+rVV10 relaxation in a fixed cell, 4 runs (24 atoms, cell with vacuum): from 25 s (33 k-points, 6 steps) to 2.3 min (55 k-points, 14 steps) on 16 vCPUs (AMD EPYC), summing to 6.2 min.", "r²SCAN+rVV10 single point, 7 runs: from 21 s (24 atoms, 80 k-points, cell with vacuum) to 53 s (24 atoms, 64 k-points, cell with vacuum) on 16 vCPUs (AMD EPYC), summing to 4.7 min.", "Together these used 6.1 vCPU-hours.", "These runs were for 4 cuts of its faces together."]}}